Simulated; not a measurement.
{"formula": "Sc2HfNiIr2Al3", "space_group": "Amm2", "property": "relaxed structure and formation energy", "method": {"name": "r²SCAN", "program": "dft", "known_error": "On alloys and other crystals with few anions or none in our tests, it missed measured formation enthalpies by 0.05 eV per atom and volumes by 1.5% on average. Its competing phases and elements may have used any of our builds. Put on one zero, their energies agreed within 0.13 meV per atom in nine of ten, but about one magnetic run in fifty ended in another state."}, "notes": ["A learned potential took the relaxation's first steps, and DFT finished it. No distortion of lower symmetry was looked for, except any that an order of spins or orbitals brings, so the crystal may be unstable against one.", "The values with spin–orbit coupling rest on a further run, with no atom moved. All the others leave it out.", "The hull is built from a list of measured and predicted phases of these elements, in the same method. Most of those were relaxed by a learned potential and then loosely by DFT, which in a few left the potential's cell as it was.", "In our tests the cohesive energies of 22 transition metals missed by 0.4 eV per atom on average, and a compound carries its elements' errors in proportion.", "The states at the Fermi level are averaged over about 0.1 eV.", "A label such as Al1 counts that element's sites, in the structure's order.", "Our list of phases has no other structure of this formula, so none was compared."], "structure": {"cell": {"a": 3.544, "b": 11.952, "c": 7.014}, "sites": [["Sc", "4d", 0, 0.2036, 0], ["Hf", "2a", 0, 0, 0.3931], ["Ni", "2a", 0, 0, 0.7897], ["Ir", "4e", 0.5, 0.1627, 0.2978], ["Al", "2b", 0.5, 0, 0.0373], ["Al", "4e", 0.5, 0.124, 0.6758]], "relaxed_in": "r²SCAN", "before_relaxation": {"source": "a calculated one from the Open Quantum Materials Database", "space_group": "Amm2", "cell": {"a": 3.521, "b": 12.094, "c": 7.075}, "sites": [["Sc", "4d", 0, 0.2023, 0], ["Hf", "2a", 0, 0, 0.3925], ["Ni", "2a", 0, 0, 0.7894], ["Ir", "4e", 0.5, 0.1629, 0.2988], ["Al", "2b", 0.5, 0, 0.04], ["Al", "4e", 0.5, 0.1258, 0.6738]]}}, "values": {"formation_energy_eV_per_atom": -0.886, "energy_above_hull_meV_per_atom": 60, "cohesive_energy_eV_per_atom": 5.79, "band_gap_eV": 0.0, "states_at_fermi_level_per_eV_per_atom": 0.6, "unenhanced_sommerfeld_coefficient_mJ_per_K2_per_mol_of_atoms": 1.4, "density_g_per_cm3": 8.86, "volume_Å3_per_atom": 16.51, "magnetic_order": "none", "formation_energy_with_spin_orbit_eV_per_atom": -0.883, "band_gap_with_spin_orbit_eV": 0.0, "states_at_fermi_level_with_spin_orbit_per_eV_per_atom": 0.58, "dimensions_of_bonding": 3, "is_polar": true, "nearest_neighbours_Å": {"Ni–Al": 2.44, "Ir–Al": 2.67, "Hf–Ir": 2.71, "Sc–Ir": 2.78}, "neighbours": {"Sc": "4 Ir at 2.78 Å, 1 Ni at 2.85 Å, 6 Al (2 at 2.98, 2 at 3.02 and 2 at 3.04 Å), 4 Sc (2 at 3.54 and 2 at 3.68 Å) and 2 Hf at 3.62 and 3.68 Å", "Hf": "4 Ir at 2.71 Å, 1 Ni at 2.78 Å, 6 Al (4 at 3.04 and 2 at 3.06 Å), 2 Hf at 3.54 Å and 4 Sc (2 at 3.62 and 2 at 3.68 Å)", "Ni": "6 Al (4 at 2.44 and 2 at 2.48 Å), 1 Hf at 2.78 Å and 2 Sc at 2.85 Å", "Ir": "3 Al (1 at 2.67 and 2 at 2.69 Å), 2 Hf at 2.71 Å and 4 Sc at 2.78 Å", "Al1": "2 Ni at 2.48 Å, 2 Ir at 2.67 Å, 2 Al at 2.94 Å, 4 Sc at 3.02 Å and 2 Hf at 3.06 Å", "Al2": "2 Ni at 2.44 Å (93° apart), 2 Ir at 2.69 Å, 2 Al at 2.94 and 2.96 Å, 4 Sc (2 at 2.98 and 2 at 3.04 Å) and 2 Hf at 3.04 Å"}, "shortest_distances_of_other_pairs_Å": {"Ni–Ni": 3.54, "Ir–Ir": 3.54}, "lowest_mixture_of_other_formulas": [{"formula": "Sc6Ir5Al7", "space_group": "P6_3/mcm", "share_of_atoms": 0.615, "formation_energy_eV_per_atom": -1.045, "structure_is_from": "OQMD"}, {"formula": "Ni2HfAl", "space_group": "P6_3/mmc", "share_of_atoms": 0.171, "formation_energy_eV_per_atom": -0.653, "structure_is_from": "Alexandria"}, {"formula": "Hf3NiIr2Al3", "space_group": "P-62m", "share_of_atoms": 0.115, "formation_energy_eV_per_atom": -0.905, "structure_is_from": "OQMD"}, {"formula": "Sc2Hf2Ir3", "space_group": "R-3m", "share_of_atoms": 0.06, "formation_energy_eV_per_atom": -1.031, "structure_is_from": "Alexandria"}, {"formula": "HfNiAl", "space_group": "P-62m", "share_of_atoms": 0.038, "formation_energy_eV_per_atom": -0.674, "structure_is_from": "the Materials Project"}], "energy_above_that_mixture_meV_per_atom": 60}, "notes_on_the_results": {"notes": ["The formation energy is relative to hcp Sc (ferromagnetic in r²SCAN, unlike the real metal; the moments lower that metal by about 40 meV per Sc atom), hcp Hf, ferromagnetic fcc Ni, fcc Ir and fcc Al.", "No lower state came from starting with parallel spins. The first, coarse run had moments, which died in the relaxation."]}, "run_times": {"relaxation_and_ground_state": ["The learned potential PET-OMat, first guess at the structure, which DFT may not use (9 atoms): 10 s on 4 vCPUs (AMD EPYC).", "r²SCAN single point, 5 runs (9 atoms): from 13 s (224 k-points, light settings) to 27 s (600 k-points) on 4 vCPUs (AMD EPYC), summing to 1.7 min.", "r²SCAN relaxation, 2 runs (9 atoms, 256 k-points, spin-polarised): 37 s (10 steps) and 38 s (11 steps) on 16 vCPUs (AMD EPYC).", "r²SCAN single point with band energies (9 atoms, 324 k-points, bands at 262 k-points): 17 s on 16 vCPUs (AMD EPYC).", "r²SCAN single point with density of states (9 atoms, 128 k-points, 1,024-point k-mesh for the density of states): 13 s on 16 vCPUs (AMD EPYC).", "r²SCAN+SOC single point with density of states (9 atoms, 128 k-points, 1,024-point k-mesh for the density of states): 32 s on 16 vCPUs (AMD EPYC).", "Together these used 44 vCPU-minutes."]}}